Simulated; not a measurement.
{"formula": "TlNiPuF6", "space_group": "P-31c", "property": "relaxed structure and formation energy", "method": {"name": "r²SCAN+U (U = 2.4 eV on Ni)", "program": "dft", "known_error": "On oxides and halides with a U in our tests, it missed measured formation enthalpies by 0.03 eV per atom and volumes by 1% on average."}, "notes": ["A learned potential took the relaxation's first steps, and DFT finished it. No distortion of lower symmetry was looked for, except any that an order of spins or orbitals brings, so the crystal may be unstable against one.", "The hull is built from a list of measured and predicted phases of these elements, in the same method. Most of those were relaxed by a learned potential and then loosely by DFT, which in a few left the potential's cell as it was.", "The energies of the metals with a U, and of O₂, F₂ and Cl₂, each have a shift that is fitted to measured formation enthalpies.", "In our tests on fluorides of Cr and Co, the method favoured the metal's higher valence by about 0.2 eV per metal atom, which bears on the energy above the hull.", "The density takes Pu's mass number as 244.", "Our list of phases has no other structure of this formula, so none was compared.", "A partly filled 5f shell has several states in r²SCAN, and a calculation can end in one that is up to 0.1 eV per atom above the lowest, with another gap and another ranking of the magnetic orders.", "The moments on plutonium are the spins alone, without the orbital moment, which opposes the spin and is usually as large or larger. The real moments on plutonium, and their order, may be quite different, or they may vanish. With five 5f electrons plutonium's real moment is about 1 μB at most, and with six it is zero, so a larger spin here doesn't mean a larger real moment.", "Plutonium has no stable isotope, so this crystal is radioactive.", "r²SCAN+U can choose the wrong magnetic order, or give one to a crystal that really has none."], "caution": "Some of these results are doubtful; see the notes after them.", "values": {"formation_energy_eV_per_atom": -2.94, "energy_above_hull_meV_per_atom": 139, "band_gap_eV": 1.24, "density_g_per_cm3": 6.14, "volume_Å3_per_atom": 18.66, "magnetic_order": "antiferromagnetic", "kind_of_order_is_decided_in_this_method": false, "net_moment_μB_per_formula_unit": 0.0, "dimensions_of_bonding": 3, "is_polar": false, "nearest_neighbours_Å": {"Ni–F": 2.02, "Pu–F": 2.3, "Tl–F": 2.78}, "neighbours": {"Tl": "6 F at 2.78 Å [TlF₆ octahedron, angles 86 to 94°]", "Ni": "6 F at 2.02 Å [NiF₆ octahedron, angles 83 to 93°]", "Pu": "6 F at 2.30 Å [PuF₆ octahedron, angles 71 to 98°]", "F": "1 Ni at 2.02 Å, 1 Pu at 2.30 Å and 1 Tl at 2.78 Å"}, "shortest_distances_of_other_pairs_Å": {"Ni–Pu": 3.38}, "lowest_mixture_of_other_formulas": [{"formula": "TlNiF3", "space_group": "Pm-3m", "share_of_atoms": 0.556, "formation_energy_eV_per_atom": -2.176, "structure_is_from": "the Materials Project"}, {"formula": "PuF3", "space_group": "P6_3cm", "share_of_atoms": 0.444, "formation_energy_eV_per_atom": -4.209, "structure_is_by_analogy": true}], "energy_above_that_mixture_meV_per_atom": 139}, "structure": {"cell": {"a": 5.855, "c": 11.311}, "sites": [["Tl", "2b", 0, 0, 0], ["Ni", "2c", "1/3", "2/3", 0.25], ["Pu", "2d", "2/3", "1/3", 0.25], ["F", "12i", 0.0352, 0.3917, 0.1512]], "relaxed_in": "r²SCAN+U (U = 2.4 eV on Ni)", "before_relaxation": {"source": "a calculated one from the Alexandria database", "space_group": "P-31c", "cell": {"a": 5.915, "c": 11.402}, "sites": [["Tl", "2b", 0, 0, 0], ["Ni", "2c", "1/3", "2/3", 0.25], ["Pu", "2d", "2/3", "1/3", 0.25], ["F", "12i", 0.0319, 0.3924, 0.1513]]}}, "notes_on_the_results": {"notes": ["Through its 6 F, Tl shares corners with 6 Ni and 6 Pu. Through its 6 F, Ni shares edges with 3 Pu, and corners with 6 Tl. Through its 6 F, Pu shares edges with 3 Ni, and corners with 6 Tl.", "The formation energy is relative to hcp Tl, Ni's fitted energy, distorted δ-Pu (not its usual form, antiferromagnetic in r²SCAN, unlike the real metal) and F₂'s fitted energy.", "The magnetic order is undecided, since the lowest states are too close to rank with confidence.", "A distortion to a lower symmetry shifts atoms by up to 0.03 Å, which is averaged out in the structure that is given. Before that averaging, Pu has 6 F (4 at 2.29 and 2 at 2.32 Å).", "Occupations of the d shells' natural orbitals, out of 1 for each spin, with U = 2.4 eV on Ni: Ni, majority 1.00 × 5 and minority 1.00 × 3, 0.10 × 2.", "Whether the band gap is direct is left open, since the calculated cell, of 36 atoms, is nearly 2 copies of a smaller one, whose bands it folds together. r²SCAN puts the filled 5f levels of plutonium too high and the empty ones too low, so the real gap may be much wider than r²SCAN's, as it was by 1.5 to 2 eV in our tests of three dioxides. The calculation leaves out spin–orbit coupling, which may narrow its gap. In our tests on 202 insulators with thallium, it took 0.15 eV off the gap in the median, and up to 1.0.", "A further run with spin–orbit coupling isn't counted, since we couldn't show that it has the same state of the electrons.", "The bands are those of the cell of 36 atoms that gives the energy. It is made of copies or near copies of a smaller one, of 18 atoms, but a fresh run in that ended 2.6 meV per atom higher, with a gap of 1.29 eV on its own k-mesh. Such a difference can come from another state of the electrons, from a slight distortion that is lost, or from the k-mesh.", "A further start on the same structure and k-points, with the DFT code's light search for a lower state, ended at the same energy. That search tries few states, and is no full test of this one's stability, so there may be a lower one, with other bands."]}, "run_times": {"relaxation_and_ground_state": ["The learned potential PET-OMat, first guess at the structure, which DFT may not use (18 atoms): 8 s on 4 vCPUs (Intel Xeon).", "r²SCAN+U single point, 10 runs (18 atoms, spin-polarised): from 46 s (48 k-points, light settings) to 2.5 min (75 k-points, light settings) on 4 vCPUs (Intel Xeon), summing to 16 min.", "r²SCAN+U single point, 20 runs (spin-polarised): from 20 s (18 atoms, 108 k-points, light settings) to 5.3 min (36 atoms, 54 k-points, light settings) on 16 vCPUs (Intel Xeon), summing to 25 min.", "r²SCAN+U search for the lowest filling of the orbitals (18 atoms, 12 k-points, spin-polarised, light settings): 11 min on 4 vCPUs (Intel Xeon).", "r²SCAN+U relaxation, 8 runs (spin-polarised): from 2.4 min (18 atoms, 324 k-points, 2 steps) to 12 min (36 atoms, 60 k-points, 4 steps) on 16 vCPUs (Intel Xeon), summing to 54 min.", "r²SCAN+U single point with band energies, 4 runs (spin-polarised): from 41 s (18 atoms, 16 k-points, bands at 14 k-points) to 26 min (36 atoms, 60 k-points, bands at 37 k-points) on 16 vCPUs (Intel Xeon), summing to 52 min.", "r²SCAN+U+SOC single point with band energies, 2 runs (18 atoms, 16 k-points): 4.6 min (bands at 14 k-points) and 21 min (with a search for the band edges over many further k-points) on 16 vCPUs (Intel Xeon).", "r²SCAN+U single point with a light search for a lower state (36 atoms, 60 k-points, spin-polarised): 8.2 min on 32 vCPUs (Intel Xeon).", "Together these used 48 vCPU-hours."]}}